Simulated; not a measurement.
{"formula": "Mg3ZrCo8", "space_group": "R3m", "property": "Bader charges", "method": {"name": "r²SCAN, with Bader's analysis of the density", "program": "our DFT code", "known_error": "In our tests on over 100 crystals, our DFT code's and VASP's mean charges of an element differed by 0.01 e in the median, and by about 0.3 e at most, in perchlorates, where our DFT code's match a calculation with all the electrons."}, "notes": ["Sites are numbered by element in the order of the structure's list, and are given only where an element's atoms differ by 0.05 e or more.", "A Bader charge is not an oxidation state: in a salt it's usually smaller, and in an alloy it also counts how the atoms share the space.", "Our own script averages the atoms' charges, and gives any maximum of the density on a bond between two like atoms of a non-metal or metalloid to those atoms.", "Electrons between the atoms, as in an electride, count as an atom's unless the density has a maximum there.", "The remaining notes are on the crystal's structure and ground state.", "r²SCAN puts the magnetic metals Cr, Fe and Co too low in energy beside many of their compounds, so one that has been made can seem unstable, most of all where that element is among its competing phases.", "r²SCAN can give a metal moments that are too large, or that the real one lacks, and can choose the wrong order."], "values": {"mean_charges_e": {"Mg": 1.57, "Zr": 1.42, "Co": -0.77}, "charges_of_unlike_sites_e": {"Co1": -0.75, "Co2": -0.8, "Co3": -0.75, "Co4": -0.78}, "mean_basin_volumes_Å3": {"Mg": 5.6, "Zr": 14.3, "Co": 16.3}}, "structure": {"cell": {"a": 4.852, "c": 23.707}, "sites": [["Mg", "3a", 0, 0, 0], ["Mg", "3a", 0, 0, 0.1227], ["Mg", "3a", 0, 0, 0.4943], ["Zr", "3a", 0, 0, 0.6216], ["Co", "3a", 0, 0, 0.3097], ["Co", "3a", 0, 0, 0.8085], ["Co", "9b", 0.167, 0.833, 0.8925], ["Co", "9b", 0.1662, 0.8338, 0.3928]], "relaxed_in": "r²SCAN", "starting_structure": "a guess, made by putting other elements into a known structure and scaling its cell"}, "ground_state": {"method": "r²SCAN", "program": "our DFT code", "energy_above_hull_meV_per_atom": 11, "magnetic_order": "ferromagnetic"}, "run_times": {"this_property": ["Our DFT code, r²SCAN single point with Bader charges (12 atoms, 500 k-points, spin-polarised): 62 s on 16 vCPUs (Intel Xeon)."]}}